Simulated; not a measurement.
{"formula": "Al4VO7", "space_group": "Cmcm", "property": "band gap and magnetic moments under pressure", "method": {"name": "r²SCAN+U (U = 1 eV on V), from cells of slightly less and more volume with the shape and atoms relaxed, at 0 K", "program": "dft", "known_error": "In our tests of r²SCAN on nine mostly stiff crystals without moments, the gap's dE/d ln V was on average 1.0 eV from the measured one and its dE/dP 7 meV per GPa, though a soft crystal's error per GPa can be many times that, and those tests say nothing of a magnet's slopes."}, "notes": ["The remaining notes are on the crystal's structure and ground state.", "In our tests on oxides, the gap in r²SCAN with a U missed measured ones by 0.5 eV on average, and was about as often too wide as too narrow.", "r²SCAN+U can choose the wrong magnetic order, or give one to a crystal that really has none."], "caution": "Some of these results are doubtful; see the notes after them.", "values": {"gap_slope_with_pressure_meV_per_GPa": null, "gap_slope_with_log_volume_eV": null, "least_direct_gap_slope_with_log_volume_eV": null, "log_moment_slope_with_log_volume": 0.04, "hydrostatic_bulk_modulus_GPa": 126}, "structure": {"cell": {"a": 12.802, "b": 7.168, "c": 5.991}, "sites": [["Al", "8e", 0.1948, 0, 0], ["Al", "8g", 0.1126, 0.3424, 0.25], ["V", "4c", 0, 0.771, 0.25], ["O", "4c", 0, 0.4787, 0.25], ["O", "8g", 0.2294, 0.4812, 0.25], ["O", "16h", 0.1168, 0.199, 0.0134]], "relaxed_in": "r²SCAN+U (U = 1 eV on V)", "starting_structure": "a calculated one from the Alexandria database"}, "ground_state": {"method": "r²SCAN+U", "program": "dft", "energy_above_hull_meV_per_atom": 103, "band_gap_eV": 1.56, "magnetic_order": "antiferromagnetic"}, "notes_on_the_results": {"notes": ["With 2% less and more volume (steps of 0.02 in ln V), and the shape and atoms relaxed, in the same magnetic order, the pressure changes by +2.59 and −2.46 GPa, which is a bulk modulus of 126 GPa. Each 1% of volume changes a by 0.14%, b by 0.60% and c by 0.26%.", "The r²SCAN+U gap changes by −43 meV when squeezed and by +51 meV when stretched. Those make no single slope. The squeezed side alone gives a dE/d ln V of 2.13 eV and the stretched side 2.56, and neither counts as a result.", "The least direct gap changes by −22 meV when squeezed and by +30 meV when stretched. Those make no single slope. The squeezed side alone gives a dE/d ln V of 1.10 eV and the stretched side 1.51, and neither counts as a result.", "The integral of the spin density's size, which is 0.26 μB per atom, changes by −0.09% when squeezed and by +0.08% when stretched, so d ln m/d ln V is 0.04.", "The remaining notes are on the crystal's structure and ground state.", "The lowest calculated mixture of competing phases rests on the fitted energy of V, with which that metal's compounds are usually off by 0.1 eV for each of its atoms, and seldom by over 0.3. Alloys and other metal-rich compounds of V are left out in r²SCAN+U, and one of them might lower the mixture."]}, "run_times": {"this_property": ["r²SCAN+U relaxation in a fixed cell, 6 runs (24 atoms, 160 k-points, spin-polarised): from 34 s (3 steps) to 70 s (4 steps) on 16 vCPUs (AMD EPYC), summing to 5.2 min.", "r²SCAN+U single point with band energies, 3 runs (24 atoms, 160 k-points, spin-polarised): from 23 s (bands at 36 k-points) to 28 s (bands at 40 k-points) on 16 vCPUs (AMD EPYC), summing to 74 s.", "Together these used 1.7 vCPU-hours."]}}